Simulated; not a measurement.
{"property": "XPS core-level shifts at a defect", "host": "silicon", "formula": "Si", "space_group": "Fd-3m", "defect": "Sn on a site of Si next to an interstitial N", "symbol": "Sn_Si–N_i(+1)", "charge": 1, "series": ["Core-level shifts of N in silicon", "Core-level shifts of Sn in silicon", "Core-level shifts of the host's atoms around a guest on a site of Si next to an interstitial N in silicon"], "method": "Every value is calculated by DFT, and not measured, in the plane-wave PAW program VASP 6.6.1. The cell has 216 sites, on a lattice from r²SCAN in our DFT code, with one mean-value k-point, a cutoff of 410 eV and the PAW files N, Si_GW and Sn_d. The start is the lowest state of this charge in an earlier search of many sites, shapes and spins, in r²SCAN and HSE06. Its relaxation is in the meta-GGA r²SCAN, as a closed shell. That state's bonds, charges and core levels are used to choose at most three atoms, within 5.5 Å of the defect. On that structure, r²SCAN, the screened hybrid HSE06 and the GGA PBEsol give each one's binding energy as the difference of two total energies (ΔSCF), without and with a whole core hole. Its electron leaves the cell, the valence electrons relax, and the atoms and the other core electrons are held. The hole has no spin, and there is no spin–orbit coupling. Such an energy holds a constant of the PAW file, so only its shift is given, from a reference in the same supercell. Our own code aligns each cell with the perfect one by its far atoms' core levels, and takes out the potential of a charged defect's images, as Kumagai and Oba's point charges (Phys. Rev. B 89, 195205) in the crystal's calculated static permittivity. The warm-ups start from neutral atoms' density, which in a charged cell draws a harmless warning from VASP's mixer (BRMIX).", "definitions": "A positive shift is to a higher binding energy. It's that between two peaks of one sample, with one Fermi level, in the limit of few defects. A defect that moves the Fermi level also moves all the peaks together, which isn't counted. A charged defect's own potential is counted, with no screening by free carriers or by a nearby defect of the other sign. The initial-state part is from the Kohn–Sham core level in the ground state, and the screening part is the rest, which is negative where the electrons screen the hole better than at the reference. The final state is the one that an SCF with a closed shell reached, and there are no satellites, widths or intensities. Few atoms lie beside a dilute defect, so a shift doesn't show that its peak could be seen. A small v is a vacancy.", "lab_check": "This method missed its lab check, whose mark was a mean miss of 25%. On 36 shifts of a host's atom with one or two known bonds changed, r²SCAN's mean miss was 0.63 eV, or 56% of the measured shifts' mean size (59% in HSE06 and 52% in PBEsol). Of the 34 that were measured at 0.3 eV or more, it gave 33 the right sign and 1 almost no shift, but it gave the smaller shift of Si–H in silicon the wrong sign. All are lines of O, C, Si, Ge or As, so no metal's line was checked, and none was measured at a lone defect in a bulk crystal. They are of the same bond at a surface, at an interface or in a film, where its strain, screening and charge differ. Our shift was too large in 13 of the 14 where our defect was charged (mostly O–H), and too small in 15 of the 22 where it was neutral. On 6 shifts between two forms of a guest, mostly in heavily doped or implanted samples, r²SCAN's mean miss was 2.55 eV (89%), with every sign right. Most of that miss is from two shifts in SiO₂ between forms of opposite charge, which it made about 2.5 times too large.", "known_error": "In our tests in r²SCAN, a cell about twice as large moved 35 shifts at 16 charged defects by a mean 0.02 eV (1.5% of their mean size) and at most 0.08, and 12 shifts at 6 neutral ones by a mean 0.04 eV (6%) and at most 0.15, at a deep defect in silicon. A cutoff of 600 eV with harder PAW files for the light elements moved 20 shifts by a mean 0.01 eV (0.7%). Like atoms' core levels in the perfect cells differ by up to 0.04 eV, and mostly by under 0.01, so a shift of under 0.1 eV means little. Searching 61 defects again, with three times the random moves, found a lower state at 7 of their 183 stable charges (4%).", "notes": ["With one k-point, atoms that should be alike beside a deep defect in silicon can differ in their places and shifts, and the most shifted of them is the one given. ", "In our tests on a few gas molecules, the frozen core of this PAW file for Si made Si 2p shifts about 10% larger than all-electron ΔSCF's in PySCF with bonds to F or Cl, and about 20% with bonds to O."], "lines": [{"line": "N 1s", "atom": "N1", "which": "the defect's own N", "neighbours_in_r²SCAN": "3 Si at 1.71 to 1.76 Å", "against": "the line of N_Si(-1) in the same crystal", "shift_eV": {"r²SCAN": 0.56, "HSE06": 0.58, "PBEsol": 0.49}, "agreement_between_methods": "The three methods agree on the sign. They span 0.09 eV, or 17% of their mean size.", "parts_in_r²SCAN_eV": {"initial_state": 0.19, "screening": 0.37}, "alignment_and_images_included_in_r²SCAN_eV": 0.49, "reference_sites_in_r²SCAN": [{"neighbours": "3 Si at 1.83 Å"}]}, {"line": "Sn 3d", "atom": "Sn2", "which": "the defect's own Sn", "neighbours_in_r²SCAN": "5 Si at 2.55 to 3.22 Å", "against": "the line of Sn_Si(0) in the same crystal", "shift_eV": {"r²SCAN": 0.59, "HSE06": 0.66, "PBEsol": 0.54}, "agreement_between_methods": "The three methods agree on the sign. They span 0.12 eV, or 20% of their mean size.", "parts_in_r²SCAN_eV": {"initial_state": 0.66, "screening": -0.07}, "alignment_and_images_included_in_r²SCAN_eV": 0.22, "reference_sites_in_r²SCAN": [{"neighbours": "4 Si at 2.53 Å"}]}, {"line": "Si 2p", "atom": "Si4", "which": "the Si whose bonds the defect changes most, or one of several such, which is on or near a site of its own, 1.8 Å from the nearest part of the defect", "neighbours_in_r²SCAN": "1 N at 1.75 Å, 3 Si at 2.32 to 2.59 Å and 1 Sn at 2.71 Å", "against": "the line of Si in the perfect crystal", "shift_eV": {"r²SCAN": 1.2, "HSE06": 1.23, "PBEsol": 1.06}, "agreement_between_methods": "The three methods agree on the sign. They span 0.17 eV, or 15% of their mean size.", "parts_in_r²SCAN_eV": {"initial_state": 1.14, "screening": 0.06}, "alignment_and_images_included_in_r²SCAN_eV": 0.26, "reference_sites_in_r²SCAN": [{"neighbours": "4 Si at 2.36 Å"}]}], "structure_in_r²SCAN": {"shape": "One N lies between the sites, with 3 Si at 1.71 to 1.76 Å. One Sn lies 0.34 Å from a 4-fold site of Si, with 5 Si at 2.55 to 3.22 Å. Those two atoms are 3.82 Å apart.", "largest_force_eV_per_Å": 0.02, "triplet_above_the_closed_shell_at_this_structure_and_k_point_eV": 0.7, "nearest_and_most_shifted_atoms": {"columns": "atom, x, y and z (Å from the defect's middle), and initial-state shift (eV; N 1s, Si 2p and Sn 3d) from its own site in the perfect crystal, or for one of the defect's own atoms from its reference", "rows": ["N1 -1.289 1.289 -0.566 +0.19", "Sn2 1.289 -1.289 0.566 +0.66", "Si3 -0.962 0.958 1.081 +1.23", "Si4 -0.142 0.146 -1.239 +1.14", "Si5 -2.477 2.479 -1.092 +0.79", "Si6 2.979 -0.033 2.004 +0.20", "Si7 0.034 -2.981 2.006 +0.20", "Si8 2.854 -2.851 -0.905 +0.49", "Si9 -3.979 1.174 -2.300 +0.09", "Si10 -1.172 3.983 -2.298 +0.08", "Si11 -1.279 -1.577 -2.308 +0.25", "Si12 0.316 2.603 2.071 +0.29", "Si13 -2.605 -0.315 2.073 +0.28", "Si14 1.583 1.281 -2.305 +0.26", "Si15 0.186 2.614 -3.652 +0.21", "Si16 -2.613 -0.186 -3.655 +0.20", "Si17 -3.784 3.785 0.486 +0.40", "Si18 -3.912 -1.530 0.525 +0.36", "Si19 1.532 3.913 0.523 +0.36", "Si20 4.205 -4.204 0.525 +0.34"]}, "references": {"N_Si(-1)": "One N lies 0.76 Å from a 4-fold site of Si, with 3 Si at 1.83 Å.", "Sn_Si(0)": "One Sn lies on a 4-fold site of Si, with 4 Si at 2.53 Å."}, "primitive_cell_Å": ["0.0000 2.7221 -2.7221", "-2.7221 -2.7221 0.0000", "0.0000 2.7221 2.7221"], "supercell_matrix": [[-3, -6, -3], [-3, 0, 3], [-3, 0, -3]], "nearest_image_Å": 16.3}, "run_times": ["r²SCAN relaxation in VASP, with core levels and a triplet's single point, 3 runs (216 to 217 atoms): 789 to 1,730 s each on 16 vCPUs (AMD EPYC).", "r²SCAN relaxation of the perfect cell in VASP, with core levels and Bader charges (216 atoms): 645 s on 16 vCPUs (AMD EPYC).", "r²SCAN single point in VASP, and its Bader charges in critic2 (216 atoms): 600 s on 16 vCPUs (AMD EPYC).", "r²SCAN single points without a core hole and with each, in VASP, from a semilocal warm-up, 4 runs (216 to 217 atoms): 972 to 1,636 s each on 16 vCPUs (AMD EPYC).", "HSE06 single point without a core hole, in VASP, from a semilocal warm-up, 4 runs (216 to 217 atoms): 1,399 to 2,073 s each on 16 vCPUs (AMD EPYC, Intel Xeon).", "HSE06 single point with a core hole, in VASP, from a semilocal warm-up, 6 runs (216 to 217 atoms): 1,416 to 2,639 s each on 16 vCPUs (AMD EPYC, Intel Xeon).", "PBEsol single points without a core hole and with each, in VASP, from a semilocal warm-up, 4 runs (216 to 217 atoms): 415 to 2,014 s each on 16 vCPUs (AMD EPYC).", "PBEsol single point without a core hole, in VASP, from a semilocal warm-up (216 atoms): 205 s on 16 vCPUs (AMD EPYC)."]}